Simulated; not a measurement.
{"formula": "La2O2(O2)", "space_group": "Amm2", "property": "electronic permittivity and Born charges", "method": {"name": "HSE06 perturbation theory, with the ions held, on the structure from r²SCAN", "program": "dft", "known_error": "In our tests of HSE06 on 19 crystals without moments, the electronic permittivity was typically 2% from the measured one, and at worst 35% too low."}, "notes": ["The indices and the reflectance, at normal incidence, hold well below the gap and above the vibrations, and the polarisability is by Clausius and Mossotti's relation. A single permittivity is a mean over directions, and the single index and the reflectance follow from the mean electronic permittivity. The principal indices are listed lowest first, and the birefringence is their spread.", "Tensors have x along a and y in the plane of a and b, and a Born tensor is that of the atom at its site's listed position, with a row for each direction of the field. An element's sites are numbered in the structure's order.", "The structure's stability wasn't tested in HSE06.", "The remaining notes are on the crystal's structure and ground state.", "The gap in r²SCAN is typically 20 to 30% too narrow, by our tests."], "values": {"electronic_permittivity": 3.82, "refractive_index": 1.95, "principal_refractive_indices": [1.884, 1.969, 2.005], "birefringence": 0.121, "reflectance_below_the_gap": 0.104, "electronic_polarisability_Å3_per_formula_unit": 10.7, "electronic_permittivity_tensor": [[4.02, 0, 0], [0, 3.88, 0], [0, 0, 3.55]], "born_charges_e": [{"site": "La1", "mean": 3.94, "tensor": [[3.66, 0, 0], [0, 4.35, 0], [0, 0, 3.81]]}, {"site": "La2", "mean": 4.05, "tensor": [[4.52, 0, 0], [0, 4.18, 0], [0, 0, 3.47]]}, {"site": "O1", "mean": -2.58, "tensor": [[-3.07, 0, 0], [0, -2.59, 0], [0, 0, -2.08]]}, {"site": "O2", "mean": -2.58, "tensor": [[-2.96, 0, 0], [0, -2.68, 0], [0, 0, -2.11]]}, {"site": "O3", "mean": -1.42, "tensor": [[-1.08, 0, -0.53], [0, -1.63, 0], [-0.43, 0, -1.54]]}]}, "structure": {"cell": {"a": 4.305, "b": 3.748, "c": 11.523}, "sites": [["La", "2a", 0, 0, 0], ["La", "2b", 0.5, 0, 0.2851], ["O", "2a", 0, 0, 0.3729], ["O", "2b", 0.5, 0, 0.9111], ["O", "4c", 0.1735, 0, 0.6491]], "relaxed_in": "r²SCAN", "starting_structure": "a calculated one from the Alexandria database"}, "ground_state": {"method": "r²SCAN", "program": "dft", "energy_above_hull_meV_per_atom": 69, "magnetic_order": "none"}, "notes_on_the_results": {"notes": ["The remaining notes are on the crystal's structure and ground state.", "The crystal lies 69 meV per atom above another structure of this formula, one built by analogy with a form of NdO₂, in space group C2/m."]}, "run_times": {"this_property": ["HSE06 single point (6 atoms, 24 k-points): 5 s on 16 vCPUs (AMD EPYC).", "HSE06 DFPT permittivity and Born charges with their ground state (6 atoms, 24 k-points, further k-points of its own for the field's response): 22 s on 16 vCPUs (Intel Xeon).", "Together these used 7.2 vCPU-minutes."]}}